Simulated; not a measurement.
{"formula": "Ba6Cu11F34", "space_group": "P-1", "property": "band gap and magnetic moments under pressure", "method": {"name": "r²SCAN, from cells of slightly less and more volume with the shape and atoms relaxed, at 0 K", "program": "dft", "known_error": "In our tests of r²SCAN on nine mostly stiff crystals without moments, the gap's dE/d ln V was on average 1.0 eV from the measured one and its dE/dP 7 meV per GPa, though a soft crystal's error per GPa can be many times that, and those tests say nothing of a magnet's slopes."}, "notes": ["The remaining notes are on the crystal's structure and ground state.", "r²SCAN can choose the wrong magnetic order, or give one to a crystal that really has none."], "caution": "The crystal's structure or ground state is in some doubt; see the notes after the results.", "values": {"gap_slope_with_pressure_meV_per_GPa": -43.0, "gap_slope_with_log_volume_eV": 2.47, "least_direct_gap_slope_with_log_volume_eV": 2.47, "log_moment_slope_with_log_volume": 0.07, "hydrostatic_bulk_modulus_GPa": 57.4}, "structure": {"cell": {"a": 7.446, "b": 9.98, "c": 10.258, "alpha": 83.59, "beta": 73.96, "gamma": 70.59}, "sites": [["Ba", "2i", 0.2108, 0.637, 0.8519], ["Ba", "2i", 0.3263, 0.3454, 0.5271], ["Ba", "2i", 0.3612, 0.0922, 0.2167], ["Cu", "1a", 0, 0, 0], ["Cu", "2i", 0.1006, 0.7453, 0.524], ["Cu", "2i", 0.1859, 0.4842, 0.2061], ["Cu", "2i", 0.1873, 0.0099, 0.6835], ["Cu", "2i", 0.2621, 0.2568, 0.8806], ["Cu", "2i", 0.3013, 0.7441, 0.226], ["F", "2i", 0.0563, 0.8747, 0.2033], ["F", "2i", 0.0616, 0.8738, 0.6668], ["F", "2i", 0.0663, 0.3486, 0.2953], ["F", "2i", 0.0739, 0.3935, 0.7971], ["F", "2i", 0.1054, 0.1371, 0.041], ["F", "2i", 0.1174, 0.5986, 0.4078], ["F", "2i", 0.15, 0.1495, 0.5031], ["F", "2i", 0.1912, 0.392, 0.017], ["F", "2i", 0.2461, 0.8946, 0.888], ["F", "2i", 0.2864, 0.8561, 0.3651], ["F", "2i", 0.3029, 0.6183, 0.0979], ["F", "2i", 0.3188, 0.1347, 0.7312], ["F", "2i", 0.3263, 0.6181, 0.5754], ["F", "2i", 0.4228, 0.3568, 0.2383], ["F", "2i", 0.4373, 0.887, 0.6068], ["F", "2i", 0.4596, 0.3839, 0.7431], ["F", "2i", 0.4937, 0.1415, 0.9327]], "relaxed_in": "r²SCAN", "starting_structure": "a measured one from the Crystallography Open Database"}, "ground_state": {"method": "r²SCAN", "program": "dft", "energy_above_hull_meV_per_atom": 0, "band_gap_eV": 1.33, "magnetic_order": "antiferromagnetic"}, "notes_on_the_results": {"notes": ["With 2% less and more volume (steps of 0.02 in ln V), and the shape and atoms relaxed, in the same magnetic order, the pressure changes by +1.22 and −1.08 GPa, which is a bulk modulus of 57.4 GPa. Each 1% of volume changes a by 0.31%, b by 0.26% and c by 0.35%, and the angles too.", "The r²SCAN gap changes by −48 meV when squeezed and by +51 meV when stretched, so dE/d ln V is 2.47 eV and dE/dP is −43.0 meV per GPa.", "The gap stays direct, so the least direct gap has nearly the same slope.", "The integral of the spin density's size, which is 0.22 μB per atom, changes by −0.15% when squeezed and by +0.14% when stretched, so d ln m/d ln V is 0.07.", "The remaining notes are on the crystal's structure and ground state.", "Without a U, the gap in r²SCAN of a compound with moments on an open d shell can be several times too narrow."]}, "run_times": {"this_property": ["r²SCAN relaxation in a fixed cell, 9 runs (102 atoms, 32 k-points, spin-polarised): from 4.0 min (3 steps) to 8.9 min (5 steps) on 16 vCPUs, summing to 53 min.", "r²SCAN single point with band energies, 3 runs (102 atoms, 32 k-points, bands at 20 k-points, spin-polarised): 2.8 to 4.4 min each on 16 vCPUs (AMD EPYC), summing to 11 min.", "Together these used 17 vCPU-hours."]}}